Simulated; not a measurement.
{"subject": "Segregation of Ti in place of Si to the (011) twin boundary of NiSi (MnP type)", "series": ["Guests in place of Si at the (011) twin boundary of NiSi (MnP type), in which the guest changes", "Ti in place of Si at the grain boundaries of NiSi (MnP type), in which the boundary changes"], "method": "Plane-wave PAW r²SCAN, at a cutoff of 480 eV, with no spin–orbit coupling, zero-point energy or entropy. The periodic cell has 160 sites and one guest for every 0.66 nm² of the boundary, 8.3 Å from its images. Its size is fixed, and its second boundary, whose atoms are held, is 14.4 Å away. The learned potential PET-MAD proposed forms at the boundary from 24 starts. r²SCAN relaxed 3 of those forms, mostly the likeliest to be lowest. The perfect crystal, in a cell of 96 sites, was searched likewise. Throughout, the perfect crystal included, the guest replaces one Si atom. It may prefer another sort of site, which isn't compared here. A guest beside a vacancy wasn't tried, and a large one may lie lower there. Relaxations ran to 0.015 eV/Å, looser than the program's default, on 6 k-points with a Gaussian smearing of 0.25 eV. Each energy is a single point on 31 k-points, at a smearing of 0.15 eV, with a search for lower electronic states, extrapolated to no smearing. In those the program solves a few k-points and interpolates to the rest, which isn't its default, and the search's trials take a coarser mesh. The other cells' meshes are about as dense. The other methods are such single points on r²SCAN's lowest structures, scaled to their own volume of NiSi: PBEsol (360 eV, lengths × 0.9978) and RPBE (360 eV, lengths × 1.0162). Neighbours are an element's atoms up to 1.25 times as far as its nearest. A segregation energy is a form's energy less that of the guest's lowest form in the perfect crystal, so a negative one means that the boundary binds it. Whether the guest would dissolve or precipitate isn't tested.", "known_errors": "In our tests on 6 cases in conducting compounds, twice the area moved the lowest segregation energy by 0.03 eV on average (3% of the mean size, and at most 0.05 eV), and the change in the work of separation by 0.02 eV on average (2% of the mean size, and at most 0.03 eV). Harder searches on other potentials found a form over 0.05 eV lower, in the bulk or at the boundary, in 1 of 20 random cases, and on the faces in 1 of 20. The wider cells were of NiAl, RuAl and TiN, the searches were in those, ZrN and TaN, and neither had a silicide or an antisite.", "lab_check": "Too few measurements could be compared to pass or fail our segregation energies in conducting compounds. Against the only one, a loosely measured free energy in NiAl, r²SCAN bound the guest too strongly, by 438% of the measured size.", "clean_boundary": {"method": "r²SCAN", "crystal": "MnP type", "disorientation_deg": 62.13, "energy_J_m2": 0.279, "excess_volume_A": 0.04, "work_of_separation_J_m2": 3.16, "roomiest_hole_radius_A": 1.95, "roomiest_hole_radius_in_the_bulk_A": 1.93, "repeat_in_coincidence_cells": 1, "found_by": "A search of 854 trials on interatomic potentials, ranked by the learned PET-MAD, varied the grains' slide, the boundary's number of atoms and its repeat, at the crystal's composition. r²SCAN relaxed the lowest candidates, and this is the lowest of those that ended soundly, or the simplest that ties with it."}, "in_the_perfect_crystal": [{"form": "in place of Si", "r²SCAN": {"site_without_the_guest": {"neighbours": "6 Ni at a mean 2.34 Å and 4 Si at a mean 2.91 Å", "Voronoi_volume_A3": 12.3}, "guest_to_neighbours_A": {"Ni": [2.35, 2.35, 2.48, 2.48, 2.48, 2.56], "Si": [2.74, 2.74, 2.93, 2.96, 3.07, 3.07, 3.38, 3.39]}, "guest_Voronoi_volume_A3": 13.3, "largest_move_of_the_host_A": 0.23, "guest_Bader_charge_e": 1.45, "guest_Hirshfeld_moment_muB": 0.0}, "PBEsol": {"guest_Hirshfeld_moment_muB": 0.0}, "RPBE": {"guest_Hirshfeld_moment_muB": 0.0}}], "at_the_boundary": [{"form": "in place of Si, 0.9 Å from the plane", "such_places_per_nm2": 12.05, "r²SCAN": {"site_without_the_guest": {"neighbours": "6 Ni at a mean 2.34 Å and 3 Si at a mean 2.78 Å", "Voronoi_volume_A3": 12.4}, "guest_to_neighbours_A": {"Ni": [2.36, 2.38, 2.45, 2.51, 2.55, 2.55], "Si": [2.68, 2.72, 2.93, 3.12, 3.14, 3.21]}, "guest_Voronoi_volume_A3": 13.7, "largest_move_of_the_host_A": 0.3, "guest_Bader_charge_e": 1.45, "guest_Hirshfeld_moment_muB": 0.0, "segregation_energy_eV": 0.05}, "PBEsol": {"guest_Hirshfeld_moment_muB": 0.0}, "RPBE": {"guest_Hirshfeld_moment_muB": 0.0}}, {"form": "in place of Si, 2.0 Å from the plane", "such_places_per_nm2": 12.05, "r²SCAN": {"site_without_the_guest": {"neighbours": "6 Ni at a mean 2.33 Å and 3 Si at a mean 2.82 Å", "Voronoi_volume_A3": 12.2}, "guest_off_that_site_A": 0.59, "guest_to_neighbours_A": {"Ni": [2.27, 2.38, 2.4, 2.5, 2.62, 2.8], "Si": [2.63, 2.85, 2.89, 2.94, 2.95, 3.17]}, "guest_Voronoi_volume_A3": 13.5, "largest_move_of_the_host_A": 0.51, "guest_Bader_charge_e": 1.43, "guest_Hirshfeld_moment_muB": 0.0, "segregation_energy_eV": 0.25}}], "lowest_form": {"segregation_energy_eV": {"r²SCAN": 0.05, "PBEsol": 0.07, "RPBE": 0.05}, "agreement": "In PBEsol the guest prefers the bulk. In r²SCAN and RPBE the value is within 0.05 eV of zero. They span 0.02 eV, or 29% of the largest."}, "cohesion": {"method": "The cell is parted at the weakest cut that was found for the clean boundary (others may be as weak) by 13 Å of vacuum, with a dipole correction, and relaxed. The change in the work of separation is the guest's energy on the faces less that in its lowest form at the boundary (Rice and Wang's measure), so a positive one strengthens it and a negative one embrittles it. This is ideal brittle parting, with no plasticity, and it matters only as far as the guest gathers there. r²SCAN relaxed 4 of the potential's forms on the faces.", "lab_check": "Too few measurements could be compared to pass or fail our changes to cohesion in conducting compounds. r²SCAN had the right sign for 0 of 2 guests that mechanical tests find to strengthen NiAl's boundaries, or for 2 of 2 with the guest left where the cut finds it. No other compound was checked.", "with_the_guest_in_its_lowest_form_on_or_just_under_either_face": {"form": "in place of Si, 2.5 Å beneath the outermost plane of a face that ends in Si", "r²SCAN": {"site_without_the_guest": {"neighbours": "6 Ni at a mean 2.31 Å and 3 Si at a mean 2.79 Å", "Voronoi_volume_A3": 11.9}, "guest_off_that_site_A": 0.42, "guest_to_neighbours_A": {"Ni": [2.3, 2.39, 2.44, 2.49, 2.53, 2.65], "Si": [2.75, 2.84, 2.92, 2.93, 2.96, 3.0, 3.19]}, "guest_Voronoi_volume_A3": 13.4, "largest_move_of_the_host_A": 0.45, "guest_Bader_charge_e": 1.48, "guest_Hirshfeld_moment_muB": 0.0, "change_in_work_function_eV": 0.02, "segregation_energy_eV": -0.16}, "PBEsol": {"guest_Hirshfeld_moment_muB": 0.0}, "RPBE": {"guest_Hirshfeld_moment_muB": 0.0}, "change_in_work_of_separation_eV_per_guest": {"r²SCAN": -0.21, "PBEsol": -0.26, "RPBE": -0.22}, "at_this_coverage": {"r²SCAN": {"J_m2": -0.05, "percent_of_the_clean_work": -1.6}}, "agreement": "The methods agree on the sign. In r²SCAN, PBEsol and RPBE it lowers the work of separation of the boundary. They span 0.05 eV, or 19% of the largest."}, "with_the_guest_left_where_that_cut_finds_it": {"form": "in place of Si, 0.2 Å beyond the outermost plane of a face that ends in Si", "r²SCAN": {"site_without_the_guest": {"neighbours": "4 Ni at a mean 2.29 Å and 1 Si at a mean 2.49 Å"}, "guest_to_neighbours_A": {"Ni": [2.39, 2.41, 2.43, 2.48], "Si": [2.62, 3.15]}, "largest_move_of_the_host_A": 0.18, "guest_Bader_charge_e": 1.29, "guest_Hirshfeld_moment_muB": 0.41, "change_in_work_function_eV": -0.69, "segregation_energy_eV": 0.01}, "PBEsol": {"guest_Hirshfeld_moment_muB": 0.0}, "RPBE": {"guest_Hirshfeld_moment_muB": 0.0}, "change_in_work_of_separation_eV_per_guest": {"r²SCAN": -0.04, "PBEsol": -0.09, "RPBE": 0.03}, "at_this_coverage": {"r²SCAN": {"J_m2": -0.01, "percent_of_the_clean_work": -0.3}}, "agreement": "In PBEsol it lowers the work of this parting, which isn't the easiest. In r²SCAN and RPBE the value is within 0.05 eV of zero. They span 0.12 eV, or 133% of the largest."}}, "structure": {"about": "The lowest form at the boundary, relaxed in r²SCAN, in Å, from the guest outwards. The boundary is normal to z.", "cell": [[5.111, 6.496, 0.0], [-5.111, 6.496, 0.0], [0.0, 0.0, 28.746]], "atoms": "Ti 0.00 0.00 0.00; Ni -0.87 0.02 -2.20; Ni -0.75 1.81 1.36; Ni 1.83 1.11 1.19; Ni -0.76 -2.13 1.09; Ni 1.76 -0.58 -1.75; Ni 1.82 -1.48 1.03; Si -1.66 -0.19 2.10; Si -1.75 -1.86 -0.92; Si -2.37 1.44 -0.95; Si 0.88 2.99 0.15; Si 2.71 1.34 -0.86; Si 0.86 1.33 -2.79; Ni -0.68 2.70 -1.64; Si 0.14 -1.93 -2.76; Si 0.27 -1.64 3.00; Si 0.91 -3.41 0.10; Si 0.82 1.59 3.11; Ni -3.28 1.11 1.07; Ni -3.30 -1.53 1.03; Ni -3.39 -0.51 -1.67; Si 3.40 -1.83 -0.89; Si 3.52 -0.17 2.03; Ni 1.85 -3.20 -2.02; Ni -0.75 -3.81 -1.65; Ni 1.88 -0.33 3.77; Ni 1.81 3.27 -1.99; Ni -0.72 0.20 4.20; Si -2.47 3.12 2.05; Si -2.48 -0.25 -3.81; Ni -0.74 4.36 1.10; Si -2.42 -3.41 2.05; Si 2.73 -0.25 -3.78; Ni 4.31 0.04 -2.01; Ni -0.74 1.05 -4.58; Ni -0.83 2.91 3.80; Ni -0.73 -4.75 1.06; Ni -3.25 -0.35 3.81; Si -1.67 2.99 -3.75; Ni -0.81 -1.60 -4.84; Ni -0.79 -3.57 3.75; Ni 1.75 -2.20 -4.52; Si 0.16 4.60 -2.79; Si -1.70 -3.51 -3.73; Ni 1.75 -3.03 4.15; Ni 1.83 1.64 -4.88; Si -1.67 -1.73 4.93; Si 0.25 4.81 3.05; Si -2.39 1.53 4.94; Ni 1.77 3.46 4.18; Si 0.87 -0.31 -5.64; Si 0.82 -4.93 3.03; Si 2.76 1.54 4.93; Si 0.86 -5.12 -2.79; Si 0.90 -0.12 5.88; Ni 4.41 0.20 4.16; Ni -3.30 1.65 -4.89; Si 3.43 -1.72 4.93; Si 0.15 6.31 0.11; Si 0.14 2.93 -5.66; Ni 1.74 4.28 -4.56; Si 0.14 -3.53 -5.64; Si 0.15 3.12 5.89; Si 0.16 -3.38 5.87; Ni -0.79 1.17 6.68; Ni -0.80 4.88 -4.89; Si -1.69 1.34 -6.64; Si -4.25 -0.30 -5.67; Ni -0.72 -5.43 -4.54; Ni -0.71 -1.49 7.00; Ni 1.84 -2.08 6.67; Si -4.22 -0.13 5.90; Si -2.40 -1.91 -6.62; Si 2.70 -1.92 -6.61; Ni 1.77 1.76 7.01; Ni -0.73 -0.60 -7.38; Si 3.43 1.34 -6.61; Ni -3.27 -2.08 6.68; Ni 1.83 -0.02 -7.72; Ni -3.35 1.76 7.03; Ni 1.75 2.64 -7.39; Si -2.40 -0.19 7.79; Si 2.71 -0.19 7.79; Ni -3.29 -0.02 -7.73; Ni -0.81 3.23 -7.74; Ni -0.80 -3.27 -7.73; Ni 1.74 -3.85 -7.40; Si -1.67 3.06 7.79; Ni -0.79 -5.32 6.68; Si 0.15 1.28 -8.52; Ni 4.38 -0.61 -7.40; Ni -0.72 5.01 7.02; Si -1.66 -3.44 7.79; Si 0.88 -1.96 -8.52; Si 0.16 1.41 8.76; Si 0.88 -1.84 8.75; Ni -0.79 -0.54 9.52; Si -1.70 -0.34 -9.47; Si 0.88 4.53 -8.52; Si 0.88 4.66 8.76; Si 0.14 -5.21 -8.52; Ni 1.76 0.04 9.87; Ni 1.84 2.71 9.52; Si 3.41 -0.34 -9.47; Si 0.16 -5.09 8.76; Si -2.39 2.91 -9.47; Si 2.72 2.90 -9.47; Ni -0.72 -3.20 9.87; Ni 1.84 -3.79 9.53; Ni -3.35 0.04 9.87; Ni -0.72 3.29 9.87; Ni 1.75 0.98 -10.24; Ni 4.31 -0.54 9.53; Ni -0.73 -2.27 -10.24; Ni -0.82 1.53 -10.62; Ni -3.36 0.98 -10.24; Si -1.67 1.34 10.66; Ni 1.85 -1.72 -10.62; Si -2.40 -1.91 10.66; Ni -0.73 4.23 -10.24; Si 2.70 -1.91 10.66; Ni -3.26 -1.72 -10.62; Si 3.44 1.34 10.66; Si 0.22 -0.39 -11.34; Si 0.17 -0.33 11.61; Si 0.81 2.86 -11.34; Ni -0.82 -4.97 -10.62; Si 0.81 -3.63 -11.34; Si 0.87 2.92 11.61; Si 0.87 -3.57 11.61; Ni 1.83 0.99 12.38; Si -1.64 -1.92 -12.35; Ni -0.80 -2.26 12.38; Si -2.44 1.33 -12.35; Si 2.67 1.33 -12.35; Ni -3.28 0.99 12.38; Ni -0.70 1.54 12.77; Si 0.22 6.11 -11.34; Si 3.47 -1.92 -12.35; Ni 1.73 -1.71 12.76; Ni -0.80 4.24 12.38; Si 0.17 6.17 11.61; Ni -3.38 -1.71 12.77; Ni -0.76 0.05 -13.30; Ni 1.79 -0.59 -13.30; Ni -0.76 2.66 -13.30; Si -1.75 -0.39 13.49; Ni -0.70 -4.96 12.77; Ni -3.32 -0.59 -13.30; Ni 1.79 -3.19 -13.30; Ni 1.79 3.30 -13.30; Ni -0.76 -3.84 -13.30; Si 3.36 -0.39 13.49; Si -2.33 2.86 13.49; Ni 4.35 0.05 -13.30; Si 2.78 2.86 13.49; Si 0.92 1.33 -14.25; Si 0.11 -1.92 -14.25; Si 0.11 4.58 -14.25; Si 0.92 -5.16 -14.25"}, "run_times": ["relaxations with the learned potential PET-MAD, which propose the guest's sites, 3 runs (96 to 160 atoms): 56 to 179 s each on 16 vCPUs (AMD EPYC, Intel Xeon).", "r²SCAN relaxation, 8 runs (96 to 160 atoms): 98 to 757 s each on 8 vCPUs (AMD EPYC, Intel Xeon).", "r²SCAN single point, with a search for lower electronic states, in the DFT code, 2 runs (96 atoms): 336 to 547 s each on 8 vCPUs (AMD EPYC).", "PBEsol stresses of the perfect crystal, for its lattice, in the DFT code (8 atoms): 54 s on 16 vCPUs (AMD EPYC).", "PBEsol single point, with a search for lower electronic states, in the DFT code, 2 runs (96 atoms): 165 to 503 s each on 8 vCPUs (AMD EPYC, Intel Xeon).", "RPBE stresses of the perfect crystal, for its lattice, in the DFT code (8 atoms): 49 s on 16 vCPUs (AMD EPYC).", "RPBE single point, with a search for lower electronic states, in the DFT code, 2 runs (96 atoms): 156 to 258 s each on 8 vCPUs (AMD EPYC).", "r²SCAN single point, with a search for lower electronic states, in the DFT code, 2 runs (160 atoms): 39 to 70 s each on one H200.", "r²SCAN single point, with a search for lower electronic states, in the DFT code, 2 runs (160 atoms): 845 to 3,441 s each on 16 vCPUs (AMD EPYC, Intel Xeon).", "PBEsol single point, with a search for lower electronic states, in the DFT code, 3 runs (160 atoms): 23 to 37 s each on one H100.", "PBEsol single point, with a search for lower electronic states, in the DFT code, 2 runs (160 atoms): 21 to 27 s each on one H200.", "RPBE single point, with a search for lower electronic states, in the DFT code, 2 runs (160 atoms): 23 to 37 s each on one H100.", "RPBE single point, with a search for lower electronic states, in the DFT code, 2 runs (160 atoms): 23 to 34 s each on one H200.", "r²SCAN relaxation (160 atoms): 13 s on one H200.", "r²SCAN relaxation, 4 runs (160 atoms): 14 to 21 s each on one H100.", "r²SCAN relaxation (160 atoms): 677 s on 16 vCPUs (Intel Xeon).", "r²SCAN single point, with a search for lower electronic states, in the DFT code, 2 runs (160 atoms): 94 to 116 s each on one H100.", "RPBE single point, with a search for lower electronic states, in the DFT code (160 atoms): 543 s on 16 vCPUs (AMD EPYC)."]}